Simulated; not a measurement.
{"formula": "Sr2YCu2FeO7", "space_group": "Ima2", "property": "magnetic ground state among collinear orders", "method": {"name": "r²SCAN+U (U = 3 eV on Cu and 2.5 eV on Fe)", "program": "dft", "known_error": "On oxides and halides with a U in our tests, it told rightly whether a magnet has a net moment or is an antiferromagnet in 158 of 184, missed measured ordered moments by 0.3 μB on average, and gave an order to 10 of 11 that really have none. Its competing phases and elements may have used one too. Put on one zero, their energies agreed within 0.13 meV per atom in nine of ten, but about one magnetic run in fifty ended in another state."}, "notes": ["The moments are spins alone, and a site's is that within a sphere whose radius is about 0.4 of its atom's shortest bond.", "A label such as O4 counts that element's sites, in the structure's order.", "In our tests on ten oxides and oxychlorides of divalent Cu, the gap in r²SCAN with a U missed measured ones by 0.4 eV on average, and was from 1.0 too narrow to 0.4 too wide.", "Where Cu is beyond divalent, the gap and the moments can be false: r²SCAN with a U gave both to LaCuO₃, whose films are paramagnetic metals (Wang et al., arXiv:2504.07369, 2025)."], "caution": "Some of these results are doubtful; see the notes after them.", "values": {"magnetic_order": "antiferromagnetic", "kind_of_order_is_decided_in_this_method": true, "net_moment_μB_per_formula_unit": 0.0, "site_moments_μB": {"Cu": [0.6, -0.6], "Fe": [3.69, -3.69], "O4": [0.17, -0.17]}, "list_of_orders": [{"order": "the ground state's order (spins opposed in all of the Fe–Fe pairs at 3.35 Å, all of the Cu–Cu pairs at 3.40 Å, all at 3.84 Å and none of the Cu–Fe pairs at 4.07 Å)", "energy_meV_per_magnetic_atom": -148}, {"order": "spins opposed in all of the Fe–Fe pairs at 3.35 Å, none of the Cu–Cu pairs at 3.40 Å, all at 3.84 Å and none of the Cu–Fe pairs at 4.07 Å", "energy_meV_per_magnetic_atom": -145}, {"order": "spins opposed in all of the Fe–Fe pairs at 3.35 Å, all of the Cu–Cu pairs at 3.40 Å, all at 3.84 Å and all of the Cu–Fe pairs at 4.07 Å", "energy_meV_per_magnetic_atom": -145}, {"order": "parallel spins", "energy_meV_per_magnetic_atom": 0}, {"order": "Cu opposed to Fe (spins opposed in none of the Fe–Fe pairs at 3.35 Å, none of the Cu–Cu pairs at 3.40 Å, none at 3.84 Å and all of the Cu–Fe pairs at 4.07 Å)", "energy_meV_per_magnetic_atom": 1.4}]}, "structure": {"cell": {"a": 22.949, "b": 5.467, "c": 5.391}, "sites": [["Sr", "8c", 0.1498, 0.0138, 0], ["Y", "4a", 0, 0, 0.0033], ["Cu", "8c", 0.0726, 0.5003, 0.0039], ["Fe", "4b", 0.25, 0.5671, 0.956], ["O", "4b", 0.25, 0.6151, 0.6044], ["O", "8c", 0.0613, 0.2454, 0.2497], ["O", "8c", 0.0644, 0.7461, 0.258], ["O", "8c", 0.1744, 0.0407, 0.5223]], "relaxed_in": "r²SCAN+U (U = 3 eV on Cu and 2.5 eV on Fe)", "starting_structure": "a calculated one from the Materials Project"}, "ground_state": {"method": "r²SCAN+U", "program": "dft", "energy_above_hull_meV_per_atom": 7}, "notes_on_the_results": {"notes": ["By their coarse meshes of k-points, the list's energies can be several meV off.", "Learned potentials relaxed some other structures of this formula and put them higher, and DFT didn't calculate them, so one may still be lower.", "Spins are opposed in all of the Cu–Cu pairs at 3.33 Å and in all of the Fe–Fe pairs at 3.36 Å. The pairs that O bridges at over 140° are Cu–O–Cu at 3.84 Å (165 to 169°), all opposed; and Cu–O–Fe at 4.10 Å (152°), all parallel.", "This is the lowest state found from 23 collinear starts. The list's distances and energies, per Cu or Fe atom, are from rougher runs with fewer k-points, on the structure relaxed from parallel spins. With the two compared states relaxed and with the full k-points, this state lies 154 meV per Cu or Fe atom below parallel spins. In rougher runs, whose k-points may differ, another magnetic order has nearly the lowest one's energy, and a gap in r²SCAN+U that is about 0.3 eV narrower. The list leaves out further states, from −143 up. In the list, the states at 0 and +1.4 are metals.", "The electrons with a U may settle in several states, and this is the lowest that a search found in this cell."]}}